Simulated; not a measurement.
{"material": "amorphous SiO₂/largely crystalline HfO₂ with an oxide layer of 75% Li and 25% Al", "family": "dipole layers between amorphous silica and largely crystalline hafnia", "design": {"dopant": "Al", "codopant": "Li", "share": 75}, "added_cations_1e14_per_cm2": {"Al": 1.81, "Li": 5.44}, "method": "Learned potentials made this structure. NEP89 quenched the two films, and PET-MAD relaxed them, and then, with every mass set to 25 u, melted the middle of the stack at 5000 K, held it at 3200 K for 4.5 ps, cooled it to 1400 K in 9 ps and then to 100 K, and relaxed it. r²SCAN at 500 eV (PAW, Γ point, dipole correction) then relaxed it for up to 12 steps, towards 0.12 eV/Å. Atoms tagged 0 stayed where the potentials put them, and those tagged 2 moved as one body. The undoped stacks' and crystalline oxides' values were calculated beforehand in the DFT code, with the same PAW files. A threshold shift is the vacuum step of a blank, which is the same stack with a layer of HfO₂, less this stack's.", "check_against_measurements": "This method missed its check: for six elements, differences between mean shifts were 0.32 V off, where 0.25 was allowed and predicting no change gives 0.44. That supports a large change's direction, and not its size. The other quantities are unchecked. Measured with Al alone, in other stacks: +40 mV for each 10¹⁴/cm² (Suarez-Segovia et al., IEEE Electron Device Letters), and +0.12 V for 0.56 nm of its oxide (Zheng et al., IEEE Transactions on Electron Devices, 2022). No measured shift was compared for Li.", "limits": "There is no silicon channel, gate metal or fixed charge, and the layer was put at the interface by hand. The potentials have no explicit long-range electrostatics. PET-MAD's energies favour large dipoles more than r²SCAN's do, so it probably exaggerates differences between layers. The slab's free faces can set its gap. The melt's height is fixed by an assumed volume for each oxide, which the added thickness mostly repeats.", "note": "This is one small glass. Its step scatters from glass to glass by 0.6 to 1.2 V, depending on the layer, so only the mean of many is a prediction. A state's shares are as the DFT code divides it among the atoms, and another division would give other shares.", "zero_of_the_shifts": "The blank only adds HfO₂ to HfO₂, which should shift nothing, yet its vacuum step lies 0.26 ± 0.05 V from that of the stack with no layer, for an unknown cause. So the zero of these shifts is unsure by about that much, and those from the blank were mostly more negative than the measured ones.", "threshold_shift_of_all_cells_V": {"mean": -0.633, "standard_error": 0.081, "cells": 126, "mean_from_the_stack_with_no_layer": -0.372}, "r2SCAN": {"vacuum_step_hafnia_less_silica_eV": 1.659, "slab_gap_eV": 2.781, "highest_filled_state_shares": {"O": 0.95, "Si": 0.0, "Hf": 0.05, "Li": 0.0, "Al": 0.0}, "lowest_empty_state_shares": {"O": 0.7, "Si": 0.26, "Hf": 0.0, "Li": 0.04, "Al": 0.0}, "threshold_shift_V": -3.054, "largest_force_left_eV_per_angstrom": 0.068, "dopants": {"Al": {"effective_coordination_number": 4.4, "oxygen_bond_angstrom": 1.812, "share_of_its_oxygens_on_Si": 0.38, "share_of_its_oxygens_on_Hf": 0.62}, "Li": {"effective_coordination_number": 2.63, "oxygen_bond_angstrom": 1.927, "share_of_its_oxygens_on_Si": 0.54, "share_of_its_oxygens_on_Hf": 0.38}}, "Si_O_Si_bridges": 45, "oxygens_on_one_Si": 6, "O_O_bonds": 0}, "structure_from_the_learned_potentials": {"cell_angstrom": [10.5, 10.5, 28.0], "elements": "O O Si O Si O O O O O Si Si O O O O O O O Si O O Si O O O O O Si O O O O Si O Si O Si O O Si O O O Si O O O Si O Si Si Si Si Si O O O O O O O O O Si Si Si Si O Si O Si O O O Hf O O O O O O O Hf Hf O O O O O Hf Hf O O O O O O Hf Hf O O Hf O Hf O O Hf Hf O Hf Hf O O Hf O Hf O O Hf O O O O O O Hf O Hf O O Hf O O O Hf O Hf Hf O O Hf Hf O O O Li O Al Li Li O Al O Li Li Li O", "tags": "11101100100001111100010011001010101110101001101101000000001100000111111121221212111222211121221111211111122112211222122221212222112211121122211211111111111111", "positions_angstrom": [[0.264, 1.273, 12.388], [10.316, 4.668, 9.677], [1.186, 0.605, 9.315], [2.556, 7.418, 8.802], [9.278, 1.951, 12.362], [6.957, 2.768, 14.458], [2.048, 0.667, 7.976], [3.734, 3.728, 6.042], [1.317, 9.62, 9.931], [0.396, 8.59, 7.758], [4.088, 7.032, 8.452], [5.14, 9.681, 6.923], [4.251, 5.845, 7.365], [8.096, 0.972, 12.838], [2.946, 1.146, 12.719], [7.92, 5.392, 14.484], [0.129, 7.311, 9.941], [1.185, 5.838, 11.714], [7.866, 5.01, 7.653], [4.957, 4.532, 6.726], [5.914, 10.472, 8.125], [8.115, 0.025, 9.56], [1.022, 4.642, 8.616], [4.654, 8.32, 7.662], [6.669, 6.651, 11.623], [6.28, 8.852, 10.217], [7.579, 8.41, 7.954], [7.849, 2.363, 8.392], [6.932, 1.184, 13.967], [9.134, 9.117, 5.881], [9.24, 3.302, 13.267], [1.551, 3.405, 7.704], [7.102, 4.48, 9.936], [1.189, 8.236, 9.106], [3.814, 1.591, 15.179], [10.382, 5.935, 10.757], [3.589, 9.592, 14.247], [7.139, 3.821, 8.472], [3.833, 4.905, 11.917], [9.204, 5.132, 5.51], [2.381, 4.756, 11.396], [6.347, 9.361, 5.848], [3.873, 10.435, 6.25], [2.334, 4.637, 9.668], [3.946, 0.63, 13.93], [7.524, 7.031, 5.767], [4.54, 8.02, 12.164], [10.256, 1.194, 8.888], [2.306, 0.413, 6.392], [1.961, 1.603, 10.334], [7.704, 5.474, 6.104], [7.001, 9.549, 8.948], [0.225, 5.644, 5.898], [2.143, 3.384, 6.162], [7.676, 8.526, 6.328], [5.615, 3.677, 7.943], [6.231, 4.824, 5.698], [2.024, 1.841, 5.658], [4.866, 6.724, 9.798], [8.918, 2.291, 10.807], [0.423, 7.21, 5.442], [0.58, 5.734, 7.491], [1.295, 9.807, 5.726], [1.266, 4.502, 5.333], [0.193, 8.676, 6.166], [5.519, 7.635, 10.995], [7.434, 5.273, 11.28], [8.758, 1.486, 9.428], [8.973, 5.77, 11.498], [7.828, 3.977, 13.804], [1.696, 3.422, 12.057], [1.734, 1.83, 11.973], [9.164, 6.846, 20.832], [2.08, 2.681, 17.014], [7.415, 9.599, 22.606], [5.668, 8.31, 22.226], [2.057, 0.191, 17.036], [2.169, 4.326, 20.643], [3.914, 5.457, 18.938], [3.919, 1.916, 22.665], [9.181, 5.747, 17.056], [5.753, 10.415, 16.953], [7.385, 0.368, 15.257], [9.171, 3.067, 22.23], [0.416, 0.482, 21.132], [5.673, 4.318, 20.646], [0.42, 1.916, 22.659], [3.916, 0.198, 18.922], [0.442, 0.209, 19.055], [7.486, 2.974, 18.731], [9.166, 8.311, 22.225], [9.029, 9.343, 18.466], [3.912, 9.6, 22.6], [7.416, 7.158, 22.653], [3.895, 2.934, 18.73], [9.263, 0.291, 17.119], [5.717, 5.418, 17.046], [7.363, 8.114, 18.916], [7.416, 5.727, 21.126], [7.478, 1.5, 17.286], [7.392, 0.252, 18.955], [2.27, 7.978, 16.984], [5.59, 9.267, 18.602], [0.388, 2.959, 18.888], [2.143, 9.342, 18.502], [3.914, 7.16, 22.652], [3.917, 4.356, 22.598], [2.199, 4.096, 18.518], [0.407, 1.525, 17.485], [0.412, 9.602, 22.597], [3.915, 5.729, 21.126], [7.34, 6.704, 17.415], [7.449, 5.439, 19.014], [7.421, 1.914, 22.667], [3.917, 0.482, 21.138], [0.418, 4.357, 22.594], [3.977, 6.735, 17.141], [5.67, 9.569, 20.648], [2.167, 6.849, 20.828], [5.671, 3.064, 22.233], [2.17, 1.596, 20.844], [5.483, 0.833, 13.33], [5.666, 6.843, 20.836], [0.599, 6.834, 15.193], [2.164, 9.572, 20.642], [9.169, 4.321, 20.643], [2.17, 3.068, 22.228], [5.67, 1.593, 20.851], [3.819, 1.507, 17.197], [9.231, 2.766, 16.918], [9.167, 1.597, 20.846], [7.418, 0.479, 21.139], [0.493, 5.459, 18.926], [5.702, 7.942, 16.911], [5.684, 2.5, 17.065], [2.166, 8.312, 22.222], [3.924, 8.144, 18.735], [5.661, 4.002, 18.511], [0.416, 5.731, 21.121], [7.421, 4.355, 22.601], [9.161, 9.572, 20.646], [9.202, 4.15, 18.482], [0.644, 6.678, 17.134], [0.417, 7.161, 22.648], [6.944, 4.216, 12.41], [6.254, 8.407, 14.347], [2.11, 8.454, 15.168], [2.282, 5.403, 16.911], [6.729, 9.231, 15.819], [9.493, 6.039, 15.054], [7.158, 6.955, 13.684], [8.203, 8.426, 16.572], [4.565, 8.139, 13.939], [0.22, 8.25, 18.385], [3.016, 2.846, 9.19], [2.211, 5.901, 14.825], [5.047, 3.967, 12.807], [3.791, 6.956, 15.009]]}, "structure_after_r2SCAN": {"cell_angstrom": [10.5, 10.5, 28.0], "elements": "O O Si O Si O O O O O Si Si O O O O O O O Si O O Si O O O O O Si O O O O Si O Si O Si O O Si O O O Si O O O Si O Si Si Si Si Si O O O O O O O O O Si Si Si Si O Si O Si O O O Hf O O O O O O O Hf Hf O O O O O Hf Hf O O O O O O Hf Hf O O Hf O Hf O O Hf Hf O Hf Hf O O Hf O Hf O O Hf O O O O O O Hf O Hf O O Hf O O O Hf O Hf Hf O O Hf Hf O O O Li O Al Li Li O Al O Li Li Li O", "tags": "11101100100001111100010011001010101110101001101101000000001100000111111121221212111222211121221111211111122112211222122221212222112211121122211211111111111111", "positions_angstrom": [[0.256, 1.268, 12.36], [10.306, 4.652, 9.659], [1.207, 0.616, 9.334], [2.556, 7.418, 8.802], [9.263, 1.932, 12.374], [6.966, 2.772, 14.455], [2.048, 0.667, 7.976], [3.734, 3.728, 6.042], [1.311, 9.619, 9.925], [0.396, 8.59, 7.758], [4.088, 7.032, 8.452], [5.14, 9.681, 6.923], [4.251, 5.845, 7.365], [8.092, 0.953, 12.867], [2.935, 1.144, 12.795], [7.984, 5.388, 14.48], [0.133, 7.293, 9.921], [1.171, 5.826, 11.704], [7.866, 5.01, 7.653], [4.957, 4.532, 6.726], [5.914, 10.472, 8.125], [8.14, 0.016, 9.521], [1.022, 4.642, 8.616], [4.654, 8.32, 7.662], [6.701, 6.669, 11.588], [6.272, 8.871, 10.217], [7.579, 8.41, 7.954], [7.849, 2.363, 8.392], [6.935, 1.173, 14.017], [9.134, 9.117, 5.881], [9.243, 3.296, 13.25], [1.551, 3.405, 7.704], [7.093, 4.467, 9.94], [1.189, 8.236, 9.106], [3.854, 1.576, 15.252], [10.376, 5.92, 10.744], [3.611, 9.576, 14.28], [7.139, 3.821, 8.472], [3.838, 4.918, 11.901], [9.204, 5.132, 5.51], [2.376, 4.761, 11.412], [6.347, 9.361, 5.848], [3.873, 10.435, 6.25], [2.324, 4.647, 9.67], [3.962, 0.621, 14.001], [7.524, 7.031, 5.767], [4.578, 8.016, 12.21], [10.278, 1.223, 8.917], [2.306, 0.413, 6.392], [2.012, 1.573, 10.362], [7.704, 5.474, 6.104], [7.001, 9.549, 8.948], [0.225, 5.644, 5.898], [2.143, 3.384, 6.162], [7.676, 8.526, 6.328], [5.615, 3.677, 7.943], [6.231, 4.824, 5.698], [2.024, 1.841, 5.658], [4.867, 6.751, 9.8], [8.875, 2.275, 10.821], [0.423, 7.21, 5.442], [0.58, 5.734, 7.491], [1.295, 9.807, 5.726], [1.266, 4.502, 5.333], [0.193, 8.676, 6.166], [5.527, 7.645, 11.017], [7.426, 5.268, 11.289], [8.764, 1.488, 9.434], [8.972, 5.748, 11.477], [7.84, 3.976, 13.809], [1.705, 3.411, 12.041], [1.747, 1.817, 12.006], [9.21, 6.86, 20.927], [2.131, 2.705, 17.104], [7.461, 9.612, 22.7], [5.713, 8.323, 22.321], [2.105, 0.213, 17.128], [2.215, 4.34, 20.737], [3.967, 5.476, 19.022], [3.964, 1.93, 22.759], [9.211, 5.766, 17.144], [5.812, 10.444, 17.04], [7.408, 0.376, 15.305], [9.217, 3.081, 22.325], [0.462, 0.496, 21.226], [5.718, 4.331, 20.74], [0.466, 1.93, 22.754], [3.968, 0.216, 18.997], [0.486, 0.222, 19.137], [7.531, 2.979, 18.833], [9.211, 8.324, 22.319], [9.069, 9.373, 18.571], [3.958, 9.614, 22.695], [7.462, 7.172, 22.747], [3.947, 2.948, 18.825], [9.292, 0.326, 17.219], [5.772, 5.45, 17.137], [7.411, 8.132, 19.015], [7.462, 5.74, 21.22], [7.518, 1.527, 17.394], [7.422, 0.268, 19.046], [2.311, 7.99, 17.067], [5.636, 9.295, 18.702], [0.43, 2.972, 18.977], [2.181, 9.364, 18.59], [3.96, 7.174, 22.746], [3.962, 4.369, 22.692], [2.247, 4.106, 18.62], [0.452, 1.546, 17.583], [0.458, 9.615, 22.691], [3.961, 5.743, 21.22], [7.384, 6.734, 17.52], [7.489, 5.449, 19.099], [7.466, 1.928, 22.762], [3.963, 0.496, 21.233], [0.464, 4.37, 22.688], [4.026, 6.756, 17.27], [5.716, 9.582, 20.742], [2.213, 6.862, 20.923], [5.717, 3.078, 22.327], [2.215, 1.61, 20.938], [5.49, 0.815, 13.368], [5.712, 6.856, 20.93], [0.649, 6.747, 15.288], [2.21, 9.586, 20.737], [9.215, 4.335, 20.737], [2.215, 3.082, 22.323], [5.716, 1.607, 20.945], [3.87, 1.531, 17.3], [9.267, 2.806, 17.002], [9.213, 1.61, 20.941], [7.464, 0.493, 21.234], [0.539, 5.475, 19.002], [5.736, 7.972, 16.992], [5.732, 2.544, 17.14], [2.211, 8.326, 22.316], [3.97, 8.159, 18.832], [5.711, 4.028, 18.608], [0.462, 5.745, 21.215], [7.467, 4.368, 22.695], [9.206, 9.585, 20.74], [9.24, 4.166, 18.584], [0.689, 6.689, 17.241], [0.463, 7.174, 22.742], [6.929, 4.236, 12.43], [6.287, 8.428, 14.414], [2.166, 8.333, 15.224], [2.344, 5.417, 17.01], [6.754, 9.245, 15.913], [9.574, 5.851, 15.218], [7.342, 7.06, 13.797], [8.23, 8.454, 16.654], [4.606, 8.129, 14.011], [0.251, 8.275, 18.458], [3.063, 2.87, 9.312], [2.284, 5.809, 15.066], [5.02, 4.161, 13.005], [3.829, 6.942, 15.066]]}, "run_times": ["melt and quench of 2 cells with the learned potential PET-MAD, 64 runs (158 atoms): 1,994 to 8,509 s each on 4 vCPUs (AMD EPYC, Intel Xeon).", "r²SCAN relaxation, 126 runs (158 atoms): 89 to 1,089 s each on 16 vCPUs (AMD EPYC, Intel Xeon).", "HSE06 single point, 4 runs (158 atoms): 384 to 628 s each on 16 vCPUs (AMD EPYC, Intel Xeon)."]}